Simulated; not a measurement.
{"formula": "TiRuRhZn", "space_group": "P4mm", "property": "orbital make-up of the electronic states", "method": {"name": "r²SCAN, with Löwdin's projections of the states", "program": "our DFT code", "known_error": "In our tests on 61 crystals, our DFT code and VASP agreed within 0.05 eV on a centre and 1 point on a share nine times in ten, but another choice of orbitals often changes a share by 10 to 60% of itself, and typically moves a centre by 0.1 eV, or by 0.3 for an early metal's d and 0.7 for a metal's p."}, "notes": ["Our DFT code projects the states on free atoms' orbitals, made orthogonal by Löwdin's method, and our own script averages over energy, so counts and shares are approximate.", "A shell's centre is the mean energy of the middle 80% of its filled states, over all its element's atoms, and its marks are the means around their 10% and 90% points. Its count includes its share of the bonds, so a formally empty shell has one too.", "In our tests against measurement (in arXiv:1505.05245 and arXiv:2007.11150), r²SCAN put the d states of Zn and Cd 1.6 to 3.2 eV too high.", "Energies are from the Fermi level, and states are counted down to −12 eV, or −17 for Ti 3d and Zn 3d. A shell may have gaps between its marks, so its centre is a mean and needn't be a level. Weight in a distant band can pull a mark far out, and the centre too.", "Densities of states are of both spins, and are converged to about 5%, except beside narrow peaks and in dips. Those at the Fermi level are averaged over about 0.1 eV, so beside a steep edge they take in its tail.", "The rest of the states lies in shells that aren't named, such as most elements' outer s, or in no orbital, as between the atoms. Most metals' empty p shells aren't projected on, so their neighbours' counts and shares take in part of that weight."], "structure": {"cell": {"a": 3.057, "c": 5.944}, "sites": [["Ti", "1a", 0, 0, 0], ["Ru", "1b", 0.5, 0.5, 0.2405], ["Rh", "1b", 0.5, 0.5, 0.7379], ["Zn", "1a", 0, 0, 0.4912]], "relaxed_in": "r²SCAN", "starting_structure": "a calculated one from the Alexandria database"}, "values": {"filled_shells": {"Ti 3d": {"electrons_per_atom": 2.7, "centre_eV": -2.36, "lower_mark_eV": -4.1, "upper_mark_eV": -0.6}, "Ru 4d": {"electrons_per_atom": 7.6, "centre_eV": -2.09, "lower_mark_eV": -4.3, "upper_mark_eV": -0.6}, "Rh 4d": {"electrons_per_atom": 8.5, "centre_eV": -2.58, "lower_mark_eV": -4.4, "upper_mark_eV": -0.9}, "Zn 3d": {"electrons_per_atom": 10.0, "centre_eV": -6.88, "lower_mark_eV": -7.1, "upper_mark_eV": -6.0}}, "states_at_the_fermi_level_per_eV_per_atom": 0.48, "mean_states_per_eV_per_atom_in_ranges_from_the_fermi_level": {"−1.5 to 0 eV": 1.05, "−0.3 to 0 eV": 0.53, "0 to 0.3 eV": 0.4, "0 to 1.5 eV": 0.38}, "shares_at_the_fermi_level_percent": {"Ti 3d": 26, "Rh 4d": 25, "Ru 4d": 22, "Zn 3d": 1, "the rest": 26}, "states_at_the_fermi_level_per_eV_per_atom_of_its_element": {"Ti 3d": 0.5, "Ru 4d": 0.43, "Rh 4d": 0.49, "Zn 3d": 0.018}}, "ground_state": {"method": "r²SCAN", "program": "our DFT code", "energy_above_hull_meV_per_atom": 35, "magnetic_order": "none"}, "notes_on_the_results": {"notes": ["Within 1.5 eV of the Fermi level the density of states, per eV and atom and averaged over about 0.1 eV, is highest (1.62) at −0.80 eV. Within 1.5 eV of the Fermi level it is lowest (0.14) at +0.65 eV."]}, "run_times": {"this_property": ["Our DFT code, r²SCAN single point with density of states (4 atoms, 864 k-points, 4,851-point k-mesh for the density of states): 26 s on 4 vCPUs (AMD EPYC)."]}}